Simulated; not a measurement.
{"formula": "Ba2CoNpO6", "space_group": "Fm-3m", "property": "relaxed structure and formation energy", "method": {"name": "r²SCAN+U (U = 2.3 eV on Co)", "program": "dft", "known_error": "On oxides and halides with a U in our tests, it missed measured formation enthalpies by 0.03 eV per atom and volumes by 1% on average."}, "notes": ["A learned potential took the relaxation's first steps, and DFT finished it. No distortion of lower symmetry was looked for, except any that an order of spins or orbitals brings, so the crystal may be unstable against one.", "The values with spin–orbit coupling rest on a further run, with no atom moved and the spins started along c. All the others leave it out. With Pa to Cm we haven't tested the coupling's effect on the formation energy against measurement, and it can differ much between functionals and between programs.", "The hull is built from a list of measured and predicted phases of these elements, in the same method. Most of those were relaxed by a learned potential and then loosely by DFT, which in a few left the potential's cell as it was.", "The energies of the metals with a U, and of O₂, F₂ and Cl₂, each have a shift that is fitted to measured formation enthalpies.", "The formation energy is relative to bcc Ba, Co's fitted energy, α-Np and O₂'s fitted energy.", "Our list of phases has no other structure of this formula, so none was compared.", "A partly filled 5f shell has several states in r²SCAN, and a calculation can end in one that is up to 0.1 eV per atom above the lowest, with another gap and another ranking of the magnetic orders.", "The moments on neptunium are the spins alone, without the orbital moment, which opposes the spin and is usually as large or larger. The real moments on neptunium, and their order, may be quite different, or they may vanish.", "Neptunium has no stable isotope, so this crystal is radioactive.", "With spin–orbit coupling a gap in r²SCAN+U is usually too narrow, so it needn't be nearer the real one than the gap without.", "r²SCAN+U can choose the wrong magnetic order, or give one to a crystal that really has none."], "caution": "Some of these results are doubtful; see the notes after them.", "values": {"formation_energy_eV_per_atom": -2.967, "energy_above_hull_meV_per_atom": 0, "band_gap_eV": 2.28, "gap_is_direct": false, "least_direct_gap_eV": 2.38, "density_g_per_cm3": 7.61, "volume_Å3_per_atom": 14.54, "magnetic_order": "ferromagnetic", "kind_of_order_is_decided_in_this_method": true, "net_moment_μB_per_formula_unit": 4.0, "formation_energy_with_spin_orbit_eV_per_atom": -2.996, "band_gap_with_spin_orbit_eV": 1.91, "dimensions_of_bonding": 3, "is_polar": false, "nearest_neighbours_Å": {"Np–O": 2.07, "Co–O": 2.11, "Ba–O": 2.95}, "neighbours": {"Ba": "12 O at 2.95 Å [BaO₁₂ cuboctahedron]", "Co": "6 O at 2.11 Å [CoO₆ octahedron]", "Np": "6 O at 2.07 Å [NpO₆ octahedron]", "O": "1 Np at 2.07 Å, 1 Co at 2.11 Å and 4 Ba at 2.95 Å"}, "shortest_distances_of_other_pairs_Å": {"Ba–Co": 3.61, "Ba–Np": 3.61}, "lowest_mixture_of_other_formulas": [{"formula": "Ba2NpO5", "space_group": "C2/c", "share_of_atoms": 0.8, "formation_energy_eV_per_atom": -3.346, "structure_is_from": "Alexandria"}, {"formula": "CoO", "space_group": "P6_3mc", "share_of_atoms": 0.2, "formation_energy_eV_per_atom": -1.233, "structure_is_from": "the Materials Project"}], "energy_above_that_mixture_meV_per_atom": -43}, "structure": {"cell": {"a": 8.347}, "sites": [["Ba", "8c", 0.25, 0.25, 0.25], ["Co", "4a", 0, 0, 0], ["Np", "4b", 0.5, 0.5, 0.5], ["O", "24e", 0.2523, 0, 0]], "relaxed_in": "r²SCAN+U (U = 2.3 eV on Co)", "before_relaxation": {"source": "a calculated one from the Alexandria database", "space_group": "Fm-3m", "cell": {"a": 8.408}, "sites": [["Ba", "8c", 0.25, 0.25, 0.25], ["Co", "4a", 0, 0, 0], ["Np", "4b", 0.5, 0.5, 0.5], ["O", "24e", 0.2526, 0, 0]]}}, "notes_on_the_results": {"notes": ["Through its 12 O, Ba shares faces with 6 Ba, 4 Co and 4 Np, and corners with 12 Ba. Through its 6 O, Co shares faces with 8 Ba, and corners with 6 Np. Through its 6 O, Np shares faces with 8 Ba, and corners with 6 Co.", "The CoO in the mixture lies 4 meV per atom below its usual form, which is in space group Fm-3m (COD 1533087).", "The relaxed crystal is itself among the listed phases, one from our own calculations.", "Occupations of the d shells' natural orbitals, out of 1 for each spin, with U = 2.3 eV on Co: Co, majority 1.00, 0.99 × 2, 0.98 × 2 and minority 0.99 × 2, 0.13 × 2, 0.04.", "The electrons with a U may settle in several states, and this is the lowest that a search found in this cell. The orbitals with a U have less symmetry than the starting structure, and the atoms were free to follow.", "The band gap is indirect, from X to L. Both edges of the gap belong to the minority spin. The least direct gap within one spin lies at L. r²SCAN puts the filled 5f levels of neptunium too high and the empty ones too low, so the real gap may be much wider than r²SCAN's, as it was by 1.5 to 2 eV in our tests of three dioxides."]}, "run_times": {"relaxation_and_ground_state": ["The learned potential PET-OMat, first guess at the structure, which DFT may not use (10 atoms): 20 s on 4 vCPUs (AMD EPYC).", "r²SCAN+U single point, 20 runs: from 12 s (10 atoms, 4×4×4 k-mesh, light settings) to 57 s (10 atoms, 4×4×4 k-mesh, spin-polarised) on 4 vCPUs (Intel Xeon), summing to 9.6 min.", "r²SCAN+U single point, 6 runs (spin-polarised, light settings): from 13 s (10 atoms, 4×4×4 k-mesh) to 96 s (40 atoms, 16 k-points) on 16 vCPUs (Intel Xeon), summing to 3.6 min.", "r²SCAN+U search for the lowest filling of the orbitals, 3 runs (10 atoms, 16 k-points, spin-polarised, light settings): 10 to 51 s each on 4 vCPUs (Intel Xeon), summing to 1.8 min.", "r²SCAN+U relaxation, 3 runs (10 atoms, 4×4×4 k-mesh, spin-polarised): from 92 s (6 steps) to 4.7 min (8 steps) on 4 vCPUs (Intel Xeon), summing to 7.8 min.", "r²SCAN+U relaxation, 2 runs (spin-polarised): 26 s (10 atoms, 320 k-points, 2 steps) and 5.8 min (20 atoms, 160 k-points, 6 steps) on 16 vCPUs (Intel Xeon).", "r²SCAN+U single point with band energies, 2 runs (10 atoms, 320 k-points, spin-polarised): 16 s (bands at 36 k-points) and 18 s (bands at 62 k-points) on 16 vCPUs (Intel Xeon).", "r²SCAN+U single point with band energies (10 atoms, 50 k-points, bands at 14 k-points, spin-polarised): 17 s on 4 vCPUs (Intel Xeon).", "r²SCAN+U+SOC single point with band energies (10 atoms, 50 k-points, bands at 14 k-points): 2.9 min on 4 vCPUs (Intel Xeon).", "r²SCAN+U+SOC single point with band energies (10 atoms, 50 k-points, with a search for the band edges over many further k-points): 2.6 min on 16 vCPUs (Intel Xeon).", "Together these used 5.0 vCPU-hours."]}}